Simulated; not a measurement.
{"fragment": "Mo((CH3)3CN)", "formula": "MoC4H9N", "face": "Mo₃Si(110)", "about": "Part of a network of reactions for the thermal atomic layer deposition of Mo3Si on itself. The slab was cut from the crystal at rev-vdW-DF2's lattice (a = 4.891 Å), and is 6.7 Å thick, with its lowest 44% of atoms held and Si outermost. In rev-vdW-DF2 it had the lowest surface energy of 15 endings of 5 low-index faces that aren't polar, each in its smallest cell, at chemical potentials midway between those of the film's equilibria with its two neighbouring solids. In rev-vdW-DF2's tests of this slab with Cl, CO and an adatom, a finer k-mesh than the energies' moved an energy of adsorption by up to 0.008 eV (0.5%), a wider cell (where the site was the same) by 0.005 eV (0.3%), and more held layers by 0.05 eV (3.1%), where the percentages are of those energies' mean size.", "method": "Plane-wave PAW DFT. rev-vdW-DF2 made the structures and vibrations, from starts that learned potentials proposed, and r²SCAN+rVV10, optB88-vdW and RPBE are single points on those structures. optB88-vdW is close kin to rev-vdW-DF2, so their agreement shows little, and RPBE has no dispersion, so it binds large fragments too weakly. A star marks what is adsorbed. Each fragment is alone in its cell on a clean face, where a film that grows is crowded and rough. Energies are electronic, with no zero-point energy unless they say so. The slab is Mo48Si24, with its lowest 32 atoms held, in a cell of 1.35 nm² by 25 Å, with a dipole correction. Its k-mesh is 2×2 shifted for structures and 3×3 shifted for energies, which are extrapolated from a Gaussian smearing of 0.2 eV. Each energy had a search for lower electronic states. rev-vdW-DF2's also tested for a magnet, and the other methods have spin only where it found one. Free molecules and solids were relaxed in rev-vdW-DF2 too, in cells and meshes of their own, and each method has one cutoff for them and the slab. Atoms count as bonded within 1.22 times the sum of their covalent radii plus 0.1 Å, and hollows of different stacking aren't told apart. Wavenumbers are with the slab held still, so by the reduced mass the stretch of a bond to one of its atoms is too low, by up to about half where that atom is much the lighter.", "search": "The learned potential PET-MAD relaxed 112 starts, which were made by docking it at random sites. It then tried 96 changes to the lowest. Another learned potential relaxed 144 more starts. DFT relaxed 5 of the proposed structures.", "known_errors": ["Against 9 binding energies of H, O and small molecules on Ru, Rh and Ir, derived from measurements, the mean absolute error was 0.33 eV (29% of the mean size) in rev-vdW-DF2, 0.49 (43%) in r²SCAN+rVV10, 0.33 (29%) in optB88-vdW and 0.29 (25%) in RPBE. In rev-vdW-DF2, all of them were too strong. RPBE's error is mostly that of NH₃ and two alkanes, which it binds too weakly or not at all. In rev-vdW-DF2, 7 differences between them of over 0.2 eV (0.61 on average) were 25% off, and 100% had the right sign. So rev-vdW-DF2 missed our pass mark (0.2 eV and 25%, with differences under 50% off and 85% right in sign). Trends between faces are barely tested. No measured case had a halogen, a precursor or a large ligand, or was on Mo or a compound.", "In all 26 whole reactions that were checked against tabulated enthalpies (of metal halides, carbonyls and RuO₄), all four methods put the way from the gaseous precursor to the film too far uphill, by a mean 1.6 to 1.9 eV a molecule (47% to 57% of the mean size). Their spread doesn't show this error, and how it's shared among the steps is unknown.", "A random 75 early fragments were searched again, about three times as hard and from another seed. In rev-vdW-DF2 that found a state over 0.1 eV lower (3% of a mean formation energy) in 6 of them, by at most 0.8 eV. The larger ones among them had had about 50 to 65 starts on PET-MAD, where later ones have 112."], "formation_energy_eV": {"reaction": "Mo(solid) + 4 CH4(g) + NH3(g) → Mo((CH3)3CN)* + 5 H2(g)", "rev-vdW-DF2": 2.57, "r²SCAN+rVV10": 2.9, "optB88-vdW": 2.5, "RPBE": 4.25, "range": "1.75 eV, 57% of their mean size (0.40 eV without RPBE)", "signs": "agree"}, "in_rev-vdW-DF2": {"bonded": "Mo to 3 Mo and 2 Si; N to 1 Mo and 1 Si", "bonds_to_the_slab_Å": {"Mo1–Si(s)": [2.48, 2.54], "Mo1–Mo(s)": [2.53, 2.65, 2.97], "N15–Si(s)": [1.79], "N15–Mo(s)": [2.37]}, "own_bonds_Å": {"C2–C6": 1.53, "C6–C7": 1.53, "Mo1–C11": 2.62, "C6–C11": 1.54, "Mo1–N15": 2.04, "C6–N15": 1.49}, "bader_charge_e": -0.61, "bader_charges_e": {"Mo1": 0.53, "C2": 0.02, "C6": 0.34, "C7": 0.02, "C11": -0.06, "N15": -1.48}, "work_function_eV": {"clean": 4.7, "with_it": 3.92}, "d_band_centre_of_the_bonded_atoms_when_clean_eV": -0.36, "largest_move_of_a_slab_atom_Å": 0.14, "wavenumbers_cm-1": "55 63 84 131 175 176 201 238 258 281 303 319 347 391 475 489 684 755 889 892 909 924 994 1005 1159 1199 1201 1319 1345 1368 1417 1420 1425 1441 1449 1454 2787 2847 2928 2935 2995 3000 3003 3006 3009", "poses_and_their_eV_above_it_on_the_structures_mesh": [["Mo to 3 Mo and 2 Si; N to 1 Mo and 1 Si", 0.0], ["Mo to 3 Mo and 3 Si", 0.35]], "structure_Å": "Mo1 0.00 0.00 0.88; C2 3.00 -0.97 3.32; H3 2.51 -1.92 3.06; H4 4.01 -0.97 2.89; H5 3.09 -0.91 4.42; C6 2.20 0.22 2.78; C7 2.90 1.54 3.11; H8 2.33 2.39 2.72; H9 3.90 1.56 2.65; H10 3.01 1.65 4.20; C11 0.78 0.21 3.38; H12 0.17 1.06 2.99; H13 0.79 0.33 4.47; H14 0.27 -0.76 3.19; N15 1.99 0.04 1.31; Mo(s) 1.06 -1.33 -1.56; Mo(s) -0.95 0.09 -1.60; Mo(s) 1.52 1.41 -0.57; Si(s) -0.92 2.24 0.13; Si(s) -0.99 -2.13 0.10; Si(s) 3.13 -0.60 0.09"}, "run_times": ["a search for a fragment's poses with the learned potential PET-MAD (87 atoms): 633 s on 16 vCPUs (AMD EPYC).", "relaxations with a learned potential, and not DFT (87 atoms): 13 s on one shared H100.", "rev-vdW-DF2 relaxation of a slab, 6 runs (72 to 87 atoms): 31 to 363 s each on 16 vCPUs (AMD EPYC, Intel Xeon).", "rev-vdW-DF2 single point on a slab, with a search for lower electronic states, 3 runs (72 to 87 atoms): 15 to 314 s each on 16 vCPUs (AMD EPYC).", "r²SCAN+rVV10 single point on a slab, with a search for lower electronic states, 2 runs (72 to 87 atoms): 108 to 205 s each on 16 vCPUs (AMD EPYC).", "optB88-vdW single point on a slab, with a search for lower electronic states, 2 runs (72 to 87 atoms): 43 to 67 s each on 16 vCPUs (AMD EPYC).", "RPBE single point on a slab, with a search for lower electronic states, 2 runs (72 to 87 atoms): 35 to 74 s each on 16 vCPUs (AMD EPYC).", "rev-vdW-DF2 force constants of an adsorbate by finite differences in the DFT code, 3 runs (87 atoms): 840 to 1,882 s each on 16 vCPUs (Intel Xeon)."]}